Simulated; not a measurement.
{"defect": "interstitial H", "place": "1.8 Å into the amorphous SiO₂ from interface 1, strained Si₀.₅Ge₀.₅(001) under SiO₂", "stack": "SiO₂ on strained Si₀.₅Ge₀.₅(001)", "series": ["interstitial H in a stack of SiO₂ on strained Si₀.₅Ge₀.₅(001), by its depth at interface 1, strained Si₀.₅Ge₀.₅(001) under SiO₂"], "model": "The clean cell has 208 atoms and is 10.9 × 10.9 Å in the plane. It repeats 18 Å of Si₀.₅Ge₀.₅ and 12 Å of amorphous SiO₂, with no vacuum. In the plane the Si₀.₅Ge₀.₅ has r²SCAN's lattice constant of Si (a = 5.444 Å). The alloy is ordered, but its atoms that bond to the film's anions are all Si, and so are those that bear H. Its band edges are those of a 16-atom cell, which in r²SCAN lay within 0.06 eV (about 10% of the gap) of the mean of six random 64-atom ones. The film is one small, fully bonded network of about 2.2 g/cm³, which stands in for the glass. The channel's atoms with one, two and three bonds to O number 2, 5 and 2 at interface 1, and 2, 5 and 0 at interface 2. The cell has the bonds of a model of SiO₂ on Si(001). That is one of 48 networks that were annealed by switching bonds under a model of springs, with six H atoms on chosen sorts of site. The learned potential PET-MAD relaxed the lowest, and r²SCAN chose among eight for a low energy, a clean gap, a small field in the channel and a usual density. The cell was aged until 47 anneals and pushes with PET-MAD proposed nothing that r²SCAN put 0.01 eV lower. r²SCAN then relaxed its atoms and its period. A real interface has many local structures, and this is only one. The disorder of so small a cell leaves a built-in field of about 0.5 V/nm in the film, in HSE06, which shifts its levels with depth.", "method": "Plane-wave PAW DFT in our DFT code, with waves that fade out about a cutoff of 510 eV and end at 561, the one k-point (¼, ¼, ¼) and 0.01 eV of Gaussian smearing. The meta-GGA r²SCAN and the screened hybrid HSE06 each relaxed all the atoms, at a fixed lattice. The learned potential PET-MAD, which knows no charge, relaxed 74 starts near this site and proposed 26 forms. Rough neutral single points, and then the relaxed states' orbitals, suggested which charges could be stable with the Fermi level between about -1.6 and 2.5 eV on HSE06's scale below. No charge past ±4 was tried, nor past ±2 in a cell that differs from the clean one only by an O atom or an added H. r²SCAN relaxed the likeliest forms, and some that were built by rule, with the charge +1, 0 or −1. In each charge that it held, it also relaxed any new form among the lowest two that another learned potential found from those forms and 32 or more distortions. That search had two rounds, whose starts and forms are counted together, repeats included. The second had more and other distortions, and handed up to twice as many forms to r²SCAN. HSE06 relaxed the lowest of them and further starts, with the charge +1, 0 or −1. Each charge's lowest state was then solved again, in every functional, with a free spin and a search for lower electronic states. A charge counts only if it stays at the defect. Its periodic images are removed by this study's own solution of Komsa and Pasquarello's model, with a Gaussian charge and a fitted dipole between layers of calculated permittivity, lined up at the far atoms. As a check, HSE06 relaxed each state again in a cell of twice the area, without that search. A layer's band edges are calculated apart, in the same functional on a k-mesh, and lined up by the potential at its inner atoms. They are the bulk material's, and lack a thin layer's confinement, though a monolayer's are those of the lone sheet. A crystal's have r²SCAN's shift from spin–orbit coupling, which nothing else has, and a glass's lie in the tails of its bands. No energy has vibrations or temperature.", "known_errors": "Against 10 measured levels of dangling bonds at Si and SiC under SiO₂, HSE06 was 0.58 eV off on average (28% of the gap). That failed our check, as it did no better between like cases than predicting no change. On Si its +1/0 levels were on average 0.31 eV too low (28%), and its 0/−1 levels 0.13 eV too high (12%). On SiC those of a C adatom over a second-layer C, which may not be the measured centre, were 2.01 eV too high (62%). Against 46 measured levels of main-group defects in bulk crystals, placed in the middle of such stacks' channels, HSE06 gave a value for 43, and was 0.13 eV off on average (7% of the gap). That missed our marks, but beat predicting no change between like cases. Against 24 measured levels of transition metals placed likewise, HSE06 was 0.18 eV off on average (13% of the gap). That passed our check. Against 9 measured levels in insulators, which are less surely assigned, HSE06 gave a value for 7, and was 0.54 eV off on average (8% of the insulator's calculated gap), mostly too low. That missed our marks, but beat predicting no change between like cases. Against 36 measured valence offsets at insulators, HSE06 was 0.73 eV off on average (36% of their size), mostly too low. That missed our marks, but beat predicting no change between like cases. HSE06's isotropic hyperfine couplings were a median of 22% from 9 measured ones. That missed our marks, but beat predicting no change between like cases. This stack's HSE06 barrier for electrons from Si₀.₅Ge₀.₅ into amorphous SiO₂, as a mean over its interfaces, is 0.70 eV (23%) under one laboratory's measurement. A 4×4 k-mesh moved r²SCAN's formation energies of seven defects by up to 0.03 eV (about 1%) in a stack on Si that is 12 Å wide, and a Si vacancy's by 0.18 eV (about 5%) in one of 11 Å. The search for forms had one round unless the method says two, and it can miss a lower one, above all in a glass. After one round, a harder search put some charge over 0.1 eV lower in r²SCAN in 18 of 70 random defects, by 0.55 eV on average (19% of those formation energies) and up to 1.3. After two, a third round did so in 8 of 50 others, by 0.47 eV on average (23% of those formation energies) and up to 1.0. A state with fewer than two unpaired electrons had our DFT code's light search for lower electronic states, and its standard one lowered none of 180 such states. In 139 defects, VASP's r²SCAN levels on the same structures differed by 0.02 eV on average (0.8% of the first layer's HSE06 gap).", "notes": ["The defect may have further levels in its own layer's wider gap, since a charge whose orbital lies in the bands of Si₀.₅Ge₀.₅ can't be kept on it here.", "At a level outside the gap of Si₀.₅Ge₀.₅, one of the two charges would in time give its carrier to those bands. It stays at the defect here, since this thin cell's gap is wider or its own atoms hold it."], "conventions": "Edges, levels and orbitals count from each functional's own valence edge of Si₀.₅Ge₀.₅, where that layer comes nearest to the defect. A formation energy has the Fermi level there, and exchanges atoms with H₂ molecules. Atoms keep their numbers in the clean stack. The near atoms' places count from the defect's centre, with z across the layers. Each is at its periodic image nearest that, so a bond may cross the cell's edge. An IAO charge is an atom's charge in our DFT code's intrinsic atomic orbitals. A distortion includes any shift of whole layers against each other, which so small a cell can exaggerate.", "band_edges_eV": {"HSE06": {"Si₀.₅Ge₀.₅": {"valence": 0.0, "conduction": 0.74}, "amorphous SiO₂": {"valence": -4.1, "conduction": 3.37}}, "HISS": {"Si₀.₅Ge₀.₅": {"valence": 0.0, "conduction": 0.98}, "amorphous SiO₂": {"valence": -4.64, "conduction": 3.9}}, "TASK": {"Si₀.₅Ge₀.₅": {"valence": 0.0, "conduction": 0.72}, "amorphous SiO₂": {"valence": -3.91, "conduction": 4.59}}, "r²SCAN": {"Si₀.₅Ge₀.₅": {"valence": 0.0, "conduction": 0.42}, "amorphous SiO₂": {"valence": -3.48, "conduction": 2.88}}, "G₀W₀ from HSE06, in the bulk crystal, on HSE06's scale, with no like correction to the defect's levels": {"known_error": "G₀W₀'s edges aren't shown to be better than the hybrids'. It has no vertex terms or vibrations, its gap of Si is 1.41 eV, or 26% over the 1.12 measured at room temperature, and a start from r²SCAN made seven crystals' gaps 6 to 15% narrower.", "Si₀.₅Ge₀.₅": {"valence": -0.55, "conduction": 0.43}}}, "lowest held charges as the Fermi level rises through the gap of Si₀.₅Ge₀.₅": {"HSE06": ["0", "−1"], "HISS": ["0", "−1"], "TASK": ["0", "−1"], "r²SCAN": ["0", "−1"]}, "charge_transition_levels": [{"charges": "+1/0", "eV": {"HSE06": -0.23, "HISS": -0.17, "TASK": -0.59, "r²SCAN": -0.37}, "against Si₀.₅Ge₀.₅": {"under the valence edge": ["HSE06", "HISS", "TASK", "r²SCAN"]}, "in_HSE06": {"both_charges_can_be_the_lowest": true, "mass_weighted_distortion_angstrom_root_u": 4.3, "from the edges of Si₀.₅Ge₀.₅, eV": {"over_valence": -0.23, "under_conduction": 0.97}, "from the edges of amorphous SiO₂, eV": {"over_valence": 3.87, "under_conduction": 3.6}, "at the fixed atoms of charge +1": {"vertical_level_eV": 0.1, "relaxation_energy_eV": 0.33}, "eV in a cell of twice the area": -0.25}}, {"charges": "0/−1", "eV": {"HSE06": 0.34, "HISS": 0.62, "TASK": 0.15, "r²SCAN": 0.12}, "against Si₀.₅Ge₀.₅": {"in the gap": ["HSE06", "HISS", "TASK", "r²SCAN"]}, "in_HSE06": {"both_charges_can_be_the_lowest": true, "mass_weighted_distortion_angstrom_root_u": 4.4, "from the edges of Si₀.₅Ge₀.₅, eV": {"over_valence": 0.34, "under_conduction": 0.39}, "from the edges of amorphous SiO₂, eV": {"over_valence": 4.44, "under_conduction": 3.03}, "at the fixed atoms of charge 0": {"vertical_level_eV": 0.75, "relaxation_energy_eV": 0.41}, "at the fixed atoms of charge −1": {"vertical_level_eV": -0.11, "relaxation_energy_eV": 0.45}, "eV in a cell of twice the area": 0.4}}], "U = E(q+1) + E(q−1) − 2E(q), in eV, by q": {"0": {"HSE06": 0.57, "HISS": 0.79, "TASK": 0.73, "r²SCAN": 0.5}}, "charge_states": [{"charge": "+1", "formation_energy_eV": {"HSE06": 0.69, "HISS": 0.5, "r²SCAN": 0.76}, "in_HSE06": {"net_spin_moment_mu_B": 0, "atoms": [{"atom": "H209", "bonds_angstrom": {"Si125": 1.492}, "iao_charge": -0.22}, {"atom": "Ge103", "bonds_angstrom": {"Si96": 2.326, "Ge95": 2.393, "Si105": 2.432}, "bond_angles_degrees": [104.8, 119.9, 127.7], "iao_charge": 0.13, "iao_charge_in_the_clean_stack": -0.24}, {"atom": "Si125", "bonds_angstrom": {"H209": 1.492, "O201": 1.607, "O191": 1.623, "O152": 1.626}, "bond_angles_degrees": [103.0, 104.0, 107.9, 111.6, 112.5, 117.6], "iao_charge": 1.63, "iao_charge_in_the_clean_stack": 1.51}], "new_bonds_angstrom": {"Si125–H209": 1.49}, "broken_bonds_angstrom": {"Ge103–Si125": 3.49}, "largest_move_of_a_host_atom_angstrom": {"within 5 Å": 0.65, "beyond": 0.26}, "localised_orbitals": [{"eV": 0.05, "spin": "both", "filling": 0.0, "share_on_the_near_atoms": 0.54, "largest_shares": {"Ge103": 0.38, "H209": 0.08}}], "included_correction_for_periodic_images_eV": 0.02, "near_atoms_angstrom": {"H209": [-0.02, -0.14, -0.55], "Si125": [0.87, -1.18, 0.04], "O201": [0.9, -1.13, 1.64], "O191": [2.34, -0.74, -0.5], "O200": [-2.49, 0.36, -0.06], "O152": [0.26, -2.58, -0.51], "Si105": [-2.02, 1.45, -1.17], "O198": [-1.55, -0.58, 2.26], "Ge103": [-0.61, 0.27, -2.76], "O174": [-1.32, 2.68, -0.35], "Si117": [-2.58, 0.45, 1.58], "Si137": [-0.17, -1.17, 2.86], "Si131": [3.37, 0.53, -0.57], "O196": [2.68, 1.77, -1.35], "O206": [-2.2, 1.97, 1.99], "Si135": [-1.56, 3.22, 1.18], "Si123": [-0.93, -3.7, -0.6], "Si96": [1.08, 1.15, -4.09], "Ge95": [-1.52, -1.53, -4.04]}}, "change of HSE06's formation energy in a cell of twice the area, eV": 0.04, "higher_forms_without_the_electronic_search": {"r²SCAN": [{"eV_higher": 0.57, "net_spin_moment_mu_B": 0, "new_bonds_angstrom": {"Si100–Ge103": 2.44, "Si105–H209": 1.73, "Si125–H209": 1.55}, "broken_bonds_angstrom": {"Si100–Si105": 2.98, "Ge103–Si125": 4.04}}, {"eV_higher": 0.7, "net_spin_moment_mu_B": 0, "new_bonds_angstrom": {"O200–H209": 0.99}}, {"eV_higher": 0.75, "net_spin_moment_mu_B": 0, "new_bonds_angstrom": {"O203–H209": 0.99}}]}}, {"charge": "0", "formation_energy_eV": {"HSE06": 0.46, "HISS": 0.33, "r²SCAN": 0.39}, "in_HSE06": {"net_spin_moment_mu_B": 1, "atoms": [{"atom": "H209", "bonds_angstrom": {"Si125": 1.46}, "iao_charge": -0.21}, {"atom": "Ge103", "bonds_angstrom": {"Si96": 2.327, "Ge95": 2.399, "Si105": 2.411}, "bond_angles_degrees": [102.7, 114.0, 119.6], "iao_charge": -0.14, "iao_charge_in_the_clean_stack": -0.24}, {"atom": "Si125", "bonds_angstrom": {"H209": 1.46, "O201": 1.624, "O191": 1.628, "O152": 1.636}, "bond_angles_degrees": [106.2, 106.4, 108.9, 109.4, 110.4, 115.2], "iao_charge": 1.59, "iao_charge_in_the_clean_stack": 1.51}], "new_bonds_angstrom": {"Si125–H209": 1.46}, "broken_bonds_angstrom": {"Ge103–Si125": 3.34}, "largest_move_of_a_host_atom_angstrom": {"within 5 Å": 0.93, "beyond": 0.45}, "hirshfeld_spins": {"Ge103": 0.5}, "hyperfine_couplings_MHz": [{"atom": "Ge103", "isotope": "Ge-73", "isotropic": -114.0, "principal_values": [-169.6, -86.7, -85.7]}, {"atom": "H209", "isotope": "H-1", "isotropic": 30.3, "principal_values": [25.8, 27.9, 37.4]}, {"atom": "Si105", "isotope": "Si-29", "isotropic": 18.5, "principal_values": [10.1, 22.1, 23.2]}, {"atom": "Ge84", "isotope": "Ge-73", "isotropic": -13.4, "principal_values": [-18.6, -11.0, -10.6]}], "localised_orbitals": [{"eV": 0.82, "spin": "down", "filling": 0.0, "share_on_the_near_atoms": 0.49, "largest_shares": {"Ge103": 0.36, "Si96": 0.06}}], "included_correction_for_periodic_images_eV": 0.0, "near_atoms_angstrom": {"H209": [0.0, 0.0, 0.0], "Si125": [0.88, -1.15, 0.2], "O201": [1.03, -1.34, 1.8], "O191": [2.33, -0.72, -0.42], "O200": [-2.46, 0.32, -0.07], "O152": [0.22, -2.49, -0.45], "Si105": [-1.89, 1.34, -1.22], "Ge103": [-0.41, 0.07, -2.63], "O198": [-1.46, -0.62, 2.24], "O174": [-1.24, 2.61, -0.38], "Si117": [-2.5, 0.41, 1.55], "Si137": [-0.14, -1.24, 2.92], "Si131": [3.35, 0.53, -0.58], "O196": [2.65, 1.77, -1.37], "O206": [-2.13, 1.93, 1.98], "Si135": [-1.52, 3.18, 1.12], "Si123": [-0.93, -3.65, -0.6], "Si96": [1.01, 1.17, -4.1], "Ge95": [-1.54, -1.49, -4.07]}}, "change of HSE06's formation energy in a cell of twice the area, eV": 0.02, "higher_forms_without_the_electronic_search": {"r²SCAN": [{"eV_higher": 1.16, "net_spin_moment_mu_B": 1, "new_bonds_angstrom": {"Si100–Ge103": 2.43, "Si105–H209": 1.47}, "broken_bonds_angstrom": {"Si100–Si105": 3.31, "Ge103–Si125": 4.54}}]}}, {"charge": "−1", "formation_energy_eV": {"HSE06": 0.8, "HISS": 0.96, "r²SCAN": 0.51}, "in_HSE06": {"net_spin_moment_mu_B": 0, "atoms": [{"atom": "H209", "bonds_angstrom": {"Si125": 1.46}, "iao_charge": -0.21}, {"atom": "Ge103", "bonds_angstrom": {"Si96": 2.35, "Ge95": 2.435, "Si105": 2.448}, "bond_angles_degrees": [94.0, 103.0, 106.9], "iao_charge": -0.35, "iao_charge_in_the_clean_stack": -0.24}, {"atom": "Si125", "bonds_angstrom": {"H209": 1.46, "O191": 1.633, "O152": 1.642, "O201": 1.647}, "bond_angles_degrees": [101.1, 104.6, 105.9, 108.6, 116.5, 118.1], "iao_charge": 1.54, "iao_charge_in_the_clean_stack": 1.51}], "new_bonds_angstrom": {"Si125–H209": 1.46}, "broken_bonds_angstrom": {"Ge103–Si125": 3.0}, "largest_move_of_a_host_atom_angstrom": {"within 5 Å": 1.0, "beyond": 0.5}, "included_correction_for_periodic_images_eV": 0.0, "near_atoms_angstrom": {"H209": [0.04, 0.06, 0.19], "Si125": [0.89, -1.13, 0.21], "Ge103": [-0.13, -0.16, -2.43], "O200": [-2.42, 0.3, -0.11], "O191": [2.37, -0.72, -0.33], "Si105": [-1.76, 1.27, -1.29], "O201": [1.06, -1.37, 1.84], "O152": [0.22, -2.52, -0.34], "O198": [-1.46, -0.64, 2.23], "O174": [-1.21, 2.59, -0.41], "Si117": [-2.47, 0.39, 1.5], "Si137": [-0.13, -1.26, 2.91], "O206": [-2.1, 1.91, 1.95], "Si131": [3.35, 0.55, -0.58], "O196": [2.63, 1.77, -1.38], "Si135": [-1.52, 3.15, 1.07], "Si123": [-0.94, -3.63, -0.59], "Si96": [0.91, 1.16, -4.07], "Ge95": [-1.5, -1.38, -4.04]}}, "change of HSE06's formation energy in a cell of twice the area, eV": 0.08, "higher_forms_without_the_electronic_search": {"r²SCAN": [{"eV_higher": 0.7, "net_spin_moment_mu_B": 0, "new_bonds_angstrom": {"Si105–H209": 1.5}}, {"eV_higher": 1.21, "net_spin_moment_mu_B": 0, "new_bonds_angstrom": {"Si98–H209": 1.52}}, {"eV_higher": 1.66, "net_spin_moment_mu_B": 0, "new_bonds_angstrom": {"Si117–H209": 1.52}}, {"eV_higher": 1.97, "net_spin_moment_mu_B": 0, "new_bonds_angstrom": {"Si137–H209": 1.52}}]}}], "agreement_of_the_functionals": {"formation_energies_of_one_sign": "3 of 3"}, "run_times": ["r²SCAN relaxation in our DFT code, 28 runs (208 to 209 atoms): 57 to 1,044 s each on 16 vCPUs (AMD EPYC, AMD EPYC 9755, Intel Xeon, Intel Xeon Platinum 8259CL, Intel Xeon Platinum 8488C).", "search of the defect's forms with the learned potential PET-MAD, 2 runs (209 atoms): 312 to 323 s each on 16 vCPUs (AMD EPYC, Intel Xeon).", "r²SCAN single point with a search for lower states in our DFT code, 4 runs (208 to 209 atoms): 113 to 417 s each on 16 vCPUs (AMD EPYC, Intel Xeon).", "r²SCAN rough single points on the proposed forms in our DFT code, 7 runs (209 atoms): 67 to 220 s each on 16 vCPUs (AMD EPYC, Intel Xeon, Intel Xeon 6975P-C).", "relaxations with a learned potential, and not DFT, 6 runs (209 atoms): 5 to 9 s each on one shared H100.", "HSE06 relaxation in our DFT code, 5 runs (208 to 209 atoms): 292 to 957 s each on 16 vCPUs (AMD EPYC, Intel Xeon).", "HSE06 single point with a search for lower states in our DFT code (208 atoms): 31 s on one H200.", "HSE06 single point with a search for lower states in our DFT code, 6 runs (209 atoms): 536 to 1,785 s each on 32 vCPUs (AMD EPYC, Intel Xeon).", "HISS single point with a search for lower states in our DFT code, 3 runs (209 atoms): 481 to 598 s each on 32 vCPUs (AMD EPYC).", "HISS single point with a search for lower states in our DFT code (208 atoms): 64 s on one H100.", "TASK single point with a search for lower states in our DFT code, 4 runs (208 to 209 atoms): 99 to 285 s each on 16 vCPUs (AMD EPYC, Intel Xeon 6975P-C).", "HSE06 relaxation in our DFT code (416 atoms): 37 s on one H200.", "HSE06 relaxation in our DFT code, 3 runs (417 atoms): 39 to 73 s each on one H100."]}